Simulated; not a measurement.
{"formula": "MnWO4", "space_group": "P2/c", "property": "the optical frequencies, with the atoms that move in each", "method": {"name": "lattice dynamics at Γ, starting from the crystal as relaxed in rev-vdW-DF2", "program": "VASP 6.6.1", "run_in": "rev-vdW-DF2", "as_run": ["VASP calculated the vibrations at Γ from displacements in rev-vdW-DF2, for the relaxed crystal, in its magnetic order."], "in_general": "The harmonic frequencies at the zone centre of the primitive cell are calculated in the ground state's own method and magnetic order, for a metal or an insulator. They leave out the longitudinal shift, anharmonicity and the rest of the zone, so they can't show that a crystal is stable. Against 15 or more crystals' measurements, r²SCAN's and HSE06's highest frequency was typically 2 or 3% off, more if soft. Our DFT code gives the force constants, or VASP the forces on displaced atoms, from which our own scripts take them. The scripts impose the crystal's symmetry and the acoustic sum rule, and find the modes."}, "notes": ["VASP calculated the vibrations at Γ from displacements in rev-vdW-DF2, for the relaxed crystal, in its magnetic order."], "values": {"lowest_optical_vibration_at_Γ_in_cm⁻¹": 96, "highest_vibration_at_Γ_without_the_longitudinal_shift_in_cm⁻¹": 785}, "structure": {"cell": {"a": 4.736, "b": 5.738, "c": 4.995, "beta": 91.03}, "sites": [["Mn", "2e", 0, 0.1762, 0.25], ["W", "2f", 0.5, 0.6781, 0.25], ["O", "4g", 0.2426, 0.124, 0.5994], ["O", "4g", 0.2833, 0.3937, 0.0624]], "relaxed_in": "rev-vdW-DF2", "starting_structure": "a measured one from the Crystallography Open Database"}, "notes_on_the_results": {"notes": ["Optical vibrations at Γ in cm⁻¹, each with the element that has the largest share of its kinetic energy: 96 (83% W), 126 (60% W), 160 (51% Mn), 161 (45% O), 177 (63% O), 180 (81% Mn), 183 (56% Mn), 197 (67% Mn), 215 (66% Mn), 237 (86% O), 263 (71% O), 267 (97% O), 279 (41% O), 287 (58% O), 300 (75% O), 304 (96% O), 327 (89% O), 331 (98% O), 362 (91% O), 386 (97% O), 412 (99% O), 437 (97% O), 456 (96% O), 483 (99% O), 519 (99% O), 520 (89% O), 623 (97% O), 625 (95% O), 653 (98% O), 710 (90% O), 733 (92% O), 780 (99% O), 785 (96% O). In a polar crystal these are the transverse frequencies.", "Each element's frequency in cm⁻¹, if one of its atoms moved in every primitive cell, all in step, with the other atoms held, as a root mean square over sites and directions: Mn 201, W 238 and O 480. The root mean square of all the frequencies at Γ, with the three acoustic ones as zero, is 412 cm⁻¹."]}, "run_times": {"this_calculation": ["VASP, rev-vdW-DF2 forces in one displaced cell for Γ phonons, 18 runs (24 atoms, 90 k-points, spin-polarised): 19 to 30 min each on 16 vCPUs, summing to 6.7 h."]}}